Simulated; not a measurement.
{"formula": "Na3Bi", "space_group": "P6_3/mmc", "property": "effective masses", "method": {"name": "r²SCAN+rVV10 without spin–orbit coupling or phonons, as the bare bands' conductivity masses, averaged over each edge's carriers at 300 K", "program": "The DFT code and BoltzTraP2 26.3.1", "known_error": "In our tests on two lead chalcogenides, of whose gaps spin–orbit coupling takes much, masses without it were about four times the measured ones or more."}, "notes": ["A carrier's mass is the harmonic mean over directions.", "The distance to the next band is the least at one k-point, among the states within 0.1 eV of the edge.", "A density-of-states mass gives the effective density of states at 300 K, and can lie under the conductivity mass where a band isn't parabolic.", "Spin–orbit coupling splits a degenerate valence top, and can make the holes' density-of-states mass lighter.", "The remaining notes are on the crystal's structure and ground state.", "Without spin–orbit coupling, the gap in r²SCAN+rVV10 of a compound of Pb, Bi or Po can be far wider than the real one, as it is in PbTe and Bi₂Te₃.", "With spin–orbit coupling a gap in r²SCAN+rVV10 is usually too narrow, so it needn't be nearer the real one than the gap without."], "caution": "Some of these results are doubtful; see the notes after them.", "structure": {"cell": {"a": 5.397, "c": 9.601}, "sites": [["Na", "2b", 0, 0, 0.25], ["Na", "4f", "1/3", "2/3", 0.5832], ["Bi", "2c", "1/3", "2/3", 0.25]], "relaxed_in": "r²SCAN+rVV10", "starting_structure": "a measured one from the Crystallography Open Database"}, "values": {"electron_mass_mₑ": 0.056, "electron_masses_by_direction_mₑ": {"in the ab plane": 0.05, "along c": 0.072}, "electron_density_of_states_mass_mₑ": 0.049, "effective_density_of_conduction_states_at_300_K_per_cm3": 2.7e+17, "conduction_bottom_at": "Γ", "distance_to_the_next_conduction_band_eV": 1.61, "hole_mass_mₑ": 1.3, "hole_masses_by_direction_mₑ": {"in the ab plane": 0.96, "along c": 3.3}, "hole_density_of_states_mass_mₑ": 2.6, "effective_density_of_valence_states_at_300_K_per_cm3": 1e+20, "valence_top_at": "Γ", "distance_to_the_next_valence_band_eV": 0.0}, "ground_state": {"method": "r²SCAN+rVV10", "program": "dft", "energy_above_hull_meV_per_atom": 0, "magnetic_order": "none"}, "notes_on_the_results": {"notes": ["Spin–orbit coupling, which is left out, takes much of HSE06's gap, so the real masses may be far from these, and even several times lighter.", "Two bands meet at the valence top.", "With spin–orbit coupling HSE06 leaves little or no gap, so the real crystal may be a semimetal without these band edges."]}, "run_times": {"this_property": ["r²SCAN+rVV10 single point with band energies, 2 runs (8 atoms, 144 k-points): 9 s (bands at 40 k-points) and 11 s (bands at 30 k-points) on 4 vCPUs (AMD EPYC).", "r²SCAN+rVV10 single point with band energies, 4 runs (8 atoms, 144 k-points): from 6 s (bands at 95 k-points) to 11 s (bands at 320 k-points) on 16 vCPUs (AMD EPYC), summing to 31 s.", "BoltzTraP2, band interpolation and Boltzmann transport (8 atoms, 6 bands, 251 irreducible k-points): 17 s on 4 vCPUs (AMD EPYC).", "Together these used 11 vCPU-minutes."]}}